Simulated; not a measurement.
{"formula": "Co2FeGe", "space_group": "Fm-3m", "property": "orbital make-up of the electronic states", "method": {"name": "r²SCAN, with Löwdin's projections of the states", "program": "our DFT code", "known_error": "In our tests on 61 crystals, our DFT code and VASP agreed within 0.05 eV on a centre and 1 point on a share nine times in ten, but another choice of orbitals often changes a share by 10 to 60% of itself, and typically moves a centre by 0.1 eV, or by 0.3 for an early metal's d and 0.7 for a metal's p."}, "notes": ["Our DFT code projects the states on free atoms' orbitals, made orthogonal by Löwdin's method, and our own script averages over energy, so counts and shares are approximate.", "A shell's centre is the mean energy of the middle 80% of its filled states, over all its element's atoms, and its marks are the means around their 10% and 90% points. Its count includes its share of the bonds, so a formally empty shell has one too.", "Energies are from the Fermi level, and states are counted down to −12 eV, or −17 for Ge 4s and Ge 4p. A shell may have gaps between its marks, so its centre is a mean and needn't be a level. Weight in a distant band can pull a mark far out, and the centre too.", "Densities of states are of both spins, and are converged to about 5%, except beside narrow peaks and in dips. Those at the Fermi level are averaged over about 0.1 eV, so beside a steep edge they take in its tail.", "The rest of the states lies in shells that aren't named, such as most elements' outer s, or in no orbital, as between the atoms. Most metals' empty p shells aren't projected on, so their neighbours' counts and shares take in part of that weight.", "The remaining notes are on the crystal's structure and ground state.", "r²SCAN can give a metal moments that are too large, or that the real one lacks, and can choose the wrong order."], "values": {"filled_shells": {"Co 3d": {"electrons_per_atom": 7.9, "centre_eV": -2.76, "lower_mark_eV": -5.0, "upper_mark_eV": -1.2}, "Fe 3d": {"electrons_per_atom": 6.6, "centre_eV": -3.87, "lower_mark_eV": -5.8, "upper_mark_eV": -2.1}, "Ge 4s": {"electrons_per_atom": 1.4, "centre_eV": -10.49, "lower_mark_eV": -12.0, "upper_mark_eV": -5.2}, "Ge 4p": {"electrons_per_atom": 3.4, "centre_eV": -5.06, "lower_mark_eV": -7.4, "upper_mark_eV": -1.7}}, "states_at_the_fermi_level_per_eV_per_atom": 0.15, "mean_states_per_eV_per_atom_in_ranges_from_the_fermi_level": {"−1.5 to 0 eV": 0.56, "−0.3 to 0 eV": 0.16, "0 to 0.3 eV": 0.15, "0 to 1.5 eV": 1.01}, "shares_at_the_fermi_level_percent": {"Co 3d": 37, "Ge 4p": 33, "Fe 3d": 9, "Ge 4s": 6, "the rest": 16}, "states_at_the_fermi_level_per_eV_per_atom_of_its_element": {"Co 3d": 0.11, "Fe 3d": 0.055, "Ge 4s": 0.034, "Ge 4p": 0.2}}, "structure": {"cell": {"a": 5.703}, "sites": [["Co", "8c", 0.25, 0.25, 0.25], ["Fe", "4a", 0, 0, 0], ["Ge", "4b", 0.5, 0.5, 0.5]], "relaxed_in": "r²SCAN", "starting_structure": "a calculated one from the Materials Project"}, "ground_state": {"method": "r²SCAN", "program": "our DFT code", "energy_above_hull_meV_per_atom": 0, "magnetic_order": "ferromagnetic"}, "notes_on_the_results": {"notes": ["Within 1.5 eV of the Fermi level the density of states, per eV and atom and averaged over about 0.1 eV, is highest (1.69) at +0.75 eV. It stays above half of that from +0.48 to +1.43 eV. Within 1.5 eV of the Fermi level it is lowest (0.15) at +0.15 eV."]}, "run_times": {"this_property": ["Our DFT code, r²SCAN single point with density of states (4 atoms, 11×11×11 k-mesh, 20×20×20 k-mesh for the density of states, spin-polarised): 36 s on 4 vCPUs (Intel Xeon)."]}}